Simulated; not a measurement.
{"formula": "CuGa5Se8", "space_group": "P-42m", "property": "lattice thermal conductivity", "of": {"temperature_K": 300}, "method": {"name": "the phonons' Boltzmann equation with three-phonon, four-phonon and isotope scattering, and wave-like tunnelling between branches, on forces from r²SCAN", "program": "The DFT code, phono3py 4.13 and FourPhonon 1.3, with our own scripts for the force constants", "known_error": "In our test of r²SCAN near 300 K on 44 crystals that are bonded in three dimensions, it lay typically 13% above single crystals' measured values and 50% above polycrystals', and one in ten was off by a factor of 2."}, "notes": ["The crystal is taken as perfectly ordered, and any mixing of its elements on one kind of site, as in a solid solution, would usually lower the conductivity, and greatly if their masses differ widely.", "The conductivity is a mean over directions, for the perfect lattice as it is at 0 K, whether or not that survives to this temperature.", "The force constants were fitted to the forces in 100 randomly displaced supercells, with Born charges found by perturbation theory with r²SCAN.", "The strongest bonds set the cubic forces' share, which says little of a loosely held atom.", "The carriers' medians are weighted by the heat that each mode carries, and that of the free path needn't be the product of the other two. These medians follow whichever modes still carry the heat, so more scattering can raise them.", "Branches are counted from the lowest at each wavevector.", "The phonons' mesh has 605 wavevectors, and a listed mode's share of the heat is that of all its equivalent wavevectors together. The modes nearest Γ also stand for the longer waves that the mesh misses, so their shares, and those of the lowest frequencies, depend on the mesh.", "Tunnelling between branches is in the conductivity, and is left out of the shares of the heat and of the medians.", "An element's sites are numbered in the order in which the structure lists them.", "Wavevectors q are in the reciprocal axes of the conventional cell.", "The remaining notes are on the crystal's structure and ground state.", "r²SCAN puts Cu's and Ag's filled d levels too high, so such a compound's gap is typically 0.6 to 1.1 eV too narrow, and can close."], "values": {"conductivity_W_per_m_K": 6.5, "conductivity_by_axis_W_per_m_K": {"a": 7.3, "b": 7.3, "c": 4.8}, "isotopically_pure_conductivity_W_per_m_K": 6.6, "conductivity_in_100_nm_grains_W_per_m_K": 3.4, "conductivity_by_axis_within_one_100_nm_grain_W_per_m_K": {"a": 3.9, "b": 3.9, "c": 2.3}, "frequency_below_which_heat_is_carried_in_100_nm_grains_cm-1": {"50%": 49, "90%": 92}, "percent_of_heat_by_the_lowest_three_branches_in_100_nm_grains": 57, "lattice_thermal_diffusivity_mm2_per_s": 4.0, "isochoric_heat_capacity_MJ_per_m3_K": 1.64, "heat_carriers": {"median_free_path_nm": 98, "median_speed_km_per_s": 2.0, "median_lifetime_ps": 43, "percent_of_heat_capacity_that_carries_half_the_heat": 1.0}, "frequency_below_which_heat_is_carried_cm-1": {"50%": 39, "90%": 79}, "percent_of_heat_by_frequency_cm-1": {"0 to 20": 13, "20 to 30": 19, "30 to 40": 20, "40 to 50": 18, "50 to 60": 11, "60 to 70": 5, "70 to 80": 3, "80 to 90": 3, "90 to 100": 3, "over 100": 4}, "percent_of_heat_by_branch": {"1": 30, "2": 21, "3": 23, "4": 6, "5": 4, "6": 2, "7 to 42": 14}, "modes_that_carry_the_most_heat": [{"branch": 3, "at": "q = (1/11, 0, 0)", "equivalent_wavevectors": 4, "frequency_cm-1": 20, "speed_km_per_s": 3.6, "lifetime_ps": 170, "percent_of_heat": 4.9}, {"branch": 3, "at": "q = (1/11, 0, 1/5)", "equivalent_wavevectors": 8, "frequency_cm-1": 31, "speed_km_per_s": 3.6, "lifetime_ps": 62, "percent_of_heat": 3.3}, {"branch": 1, "at": "q = (1/11, 0, 1/5)", "equivalent_wavevectors": 8, "frequency_cm-1": 15, "speed_km_per_s": 1.8, "lifetime_ps": 210, "percent_of_heat": 2.9}, {"branch": 1, "at": "q = (1/11, 0, 0)", "equivalent_wavevectors": 4, "frequency_cm-1": 14, "speed_km_per_s": 2.5, "lifetime_ps": 180, "percent_of_heat": 2.6}, {"branch": 2, "at": "q = (1/11, 0, 0)", "equivalent_wavevectors": 4, "frequency_cm-1": 16, "speed_km_per_s": 2.8, "lifetime_ps": 130, "percent_of_heat": 2.3}, {"branch": 3, "at": "q = (1/11, 1/11, 0)", "equivalent_wavevectors": 4, "frequency_cm-1": 33, "speed_km_per_s": 3.9, "lifetime_ps": 69, "percent_of_heat": 2.1}, {"branch": 1, "at": "q = (1/11, 1/11, 0)", "equivalent_wavevectors": 4, "frequency_cm-1": 13, "speed_km_per_s": 1.6, "lifetime_ps": 360, "percent_of_heat": 1.9}, {"branch": 3, "at": "q = (1/11, 1/11, 1/5)", "equivalent_wavevectors": 8, "frequency_cm-1": 41, "speed_km_per_s": 3.7, "lifetime_ps": 40, "percent_of_heat": 1.9}], "heat_capacity_weighted_anharmonic_linewidth_percent_of_frequency": 0.95, "cubic_forces_at_classical_thermal_displacements_percent_of_harmonic": 18, "four_phonon_percent_of_heat_carrying_phonons_scattering": 10, "tunnelling_percent_of_conductivity": 2}, "structure": {"cell": {"a": 5.467, "c": 11.195}, "sites": [["Cu", "1a", 0, 0, 0], ["Ga", "1b", 0.5, 0.5, 0.5], ["Ga", "4m", 0, 0.5, 0.2455], ["Se", "4n", 0.2351, 0.2351, 0.3837], ["Se", "4n", 0.2592, 0.2592, 0.8802]], "relaxed_in": "r²SCAN", "starting_structure": "a calculated one from the Materials Project"}, "ground_state": {"method": "r²SCAN", "program": "dft", "energy_above_hull_meV_per_atom": 2, "magnetic_order": "none"}, "notes_on_the_results": {"notes": ["The conductivity would be 11% higher without four-phonon scattering, and 1% lower in the relaxation-time approximation.", "Our own correction for the longest sound waves, which phono3py's mesh samples poorly, gives 12% of the conductivity.", "The grains' walls are taken to scatter every phonon. The conductivity in grains includes 0.13 W/(m K) of tunnelling, which was calculated again with the walls' scattering added to the modes' widths. The values by axis within one grain include tunnelling.", "By the fitted force constants, the lowest optical mode at Γ is 57 cm⁻¹, moving the atoms mostly perpendicular to c, with 55% of its kinetic energy on Se (39% on Se2 and 16% on Se1), 34% on Ga (31% on Ga2) and 11% on Cu; and the lowest mode of the waves that double the cell, at Z, is 31 cm⁻¹, moving the atoms mostly perpendicular to c, with 58% of its kinetic energy on Se (41% on Se1 and 17% on Se2) and 39% on Ga (29% on Ga2 and 10% on Ga1). Under 40 cm⁻¹ the fit can be off by tens of cm⁻¹, and can hide a weak instability. A mode can be low because its atoms are heavy, so these shares needn't show which atom is held most loosely.", "A separate calculation of its harmonic spectrum, by frozen waves, found no imaginary mode at its own wavevectors."]}, "run_times": {"this_property": ["Drawing of randomly displaced supercells: 1 s on 4 vCPUs (Intel Xeon).", "r²SCAN single point, 80 runs: from 31 s (70 atoms, 3 k-points) to 7.2 min (56 atoms, 12 k-points) on 4 vCPUs, summing to 2.5 h.", "r²SCAN single point, 15 runs: from 14 s (42 atoms, 12 k-points) to 48 s (70 atoms, 2×2×2 k-mesh) on 16 vCPUs, summing to 6.8 min.", "r²SCAN single point, 9 runs (70 atoms, 2×2×2 k-mesh): 3 to 5 s each on one H100 GPU, summing to 31 s.", "r²SCAN DFPT permittivity and Born charges with their ground state (14 atoms, 64 k-points, 216-point k-mesh for the density and further k-points of its own for the field's response): 5.8 min on 4 vCPUs (Intel Xeon 6975P-C).", "phono3py and FourPhonon, phonon Boltzmann transport with three-phonon scattering and randomly sampled four-phonon processes, after a fit of force constants to given forces (14 atoms, 605 three-phonon q-points): 3.3 min on 16 vCPUs (AMD EPYC).", "Together these used 13 vCPU-hours and 31 s of an H100."]}}